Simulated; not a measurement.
{"material": "amorphous Si₇₂Ca₁₇Y₁₁ oxynitride with 59% N", "nominal_atomic_percent": {"Ca": 7.17, "N": 34.11, "O": 23.71, "Si": 30.37, "Y": 4.64}, "how_its_cells_were_made": "The learned potential PET-MAD-S 1.6 cooled 6 melts of about 100 atoms (starting temperature 3700 to 4200 K) at 81 to 92 K/ps, with its pressure corrected to DFT's, to 45% of their starting temperature, and then to 300 K in a few ps. VASP, in r²SCAN+rVV10 without spin, then relaxed each glass's atoms and volume at 0 K. Springs kept the hot anions from pairing. So fast a quench leaves more disorder than a real glass has, and the composition may really crystallise or unmix.", "cell": "Number 6 of 6. One cell's values scatter about the glass's.", "atoms_in_the_cell": {"Ca": 7, "N": 33, "O": 23, "Si": 29, "Y": 5}, "structure": {"method": "A learned potential's quench, last relaxed in r²SCAN+rVV10 by our DFT code.", "cubic_cell_side_angstrom": 10.682, "positions_angstrom": {"Ca": [[6.15, 8.68, 1.61], [0.03, 4.45, 3.12], [1.05, 2.3, 10.57], [8.23, 6.21, 6.79], [9.69, 10.22, 2.03], [2.93, 5.22, 8.1], [2.08, 9.37, 5.44]], "N": [[10.28, 5.1, 7.19], [2.27, 7.56, 3.82], [7.19, 8.99, 8.87], [10.6, 7.55, 2.3], [8.82, 0.97, 8.61], [8.9, 5.43, 1.42], [8.47, 0.37, 5.05], [4.26, 5.47, 4.95], [2.27, 7.08, 0.92], [10.09, 6.27, 4.83], [4.02, 2.09, 7.17], [10.19, 9.97, 7.08], [6.22, 0.64, 7.92], [8.32, 7.79, 3.26], [5.5, 6.01, 7.8], [9.67, 7.56, 8.77], [6.15, 1.67, 4.31], [5.55, 6.08, 2.26], [6.44, 6.71, 5.06], [4.43, 3.48, 1.9], [9.98, 2.12, 6.46], [1.82, 3.41, 6.82], [1.63, 4.09, 1.35], [8.3, 8.17, 0.58], [2.38, 1.47, 2.26], [3.94, 7.73, 6.16], [10.64, 1.61, 3.6], [2.23, 3.39, 3.86], [1.37, 0.95, 8.1], [8.78, 3.24, 10.59], [3.81, 5.42, 10.62], [6.33, 4.56, 10.65], [2.3, 1.03, 5.29]], "O": [[7.33, 0.75, 10.48], [1.29, 5.3, 9.72], [7.39, 0.15, 2.43], [10.02, 0.88, 0.33], [1.79, 9.53, 2.1], [8.2, 8.47, 5.86], [3.16, 7.39, 8.94], [8.51, 3.02, 4.52], [4.9, 8.09, 10.58], [4.39, 10.44, 1.57], [7.69, 6.27, 9.22], [3.67, 10.37, 8.47], [1.22, 9.14, 8.99], [10.35, 9.11, 4.53], [6.28, 4.23, 4.36], [0.72, 7.72, 6.78], [4.61, 1.71, 9.9], [2.26, 0.21, 10.61], [6.33, 9.42, 4.3], [10.57, 3.04, 8.75], [7.27, 4.05, 7.98], [1.96, 5.82, 5.91], [7.26, 3.18, 2.12]], "Si": [[9.96, 7.61, 3.88], [9.3, 9.69, 5.69], [2.12, 5.38, 0.43], [5.63, 5.68, 3.86], [2.13, 10.45, 9.06], [7.37, 10.64, 8.94], [3.02, 6.71, 5.02], [1.64, 1.76, 3.88], [9.57, 1.75, 4.82], [10.31, 0.91, 7.71], [2.79, 0.01, 1.5], [5.01, 4.91, 1.09], [8.8, 1.62, 10.26], [1.64, 7.86, 2.28], [2.79, 3.22, 2.25], [7.25, 8.08, 4.54], [6.5, 5.14, 8.97], [7.84, 4.21, 0.88], [8.94, 7.1, 1.69], [8.23, 7.88, 9.61], [3.59, 7.16, 10.48], [2.35, 1.83, 6.85], [5.11, 6.47, 6.2], [7.06, 2.97, 3.72], [7.01, 0.23, 3.99], [0.4, 6.19, 6.17], [0.04, 8.56, 8.02], [4.68, 1.17, 8.39], [0.22, 3.52, 7.21]], "Y": [[9.85, 5.09, 9.51], [5.59, 1.6, 1.11], [4.94, 8.48, 8.31], [4.1, 3.05, 5.03], [7.48, 2.19, 6.93]]}}, "density": {"method": "The volume that VASP's r²SCAN+rVV10 gave after the learned potential's quench.", "known_error": "It was 4% from the measured density (root mean square) in 45 oxide glasses and dense films.", "g_per_cm3": 3.23}, "thermal_conductivity": {"method": "Calculated by the harmonic theory of Allen and Feldman, in r²SCAN+rVV10 without spin, by our plane-wave PAW DFT code. That relaxed the cell's atoms again at its volume, to 0.003 eV/Å, and found its force constants by perturbation theory, at 500 eV and Γ. They were interpolated to 4×4×4 wavevectors, with the long-ranged forces of the Born charges. A mode's diffusivity sums its couplings to the others by the heat flux, and we gave that sum's delta function a Gaussian's standard deviation of 1.5 meV, which is four spacings of the lower half of the modes. The modes have Bose–Einstein statistics, and the structure is frozen at every temperature. Anharmonicity, the long free paths of sound waves, any electrons' heat and a film's interfaces are left out.", "known_error": "It usually reads low, and it failed its check on films. For about 55 bulk oxide glasses at room temperature, it gave a median 0.8 of the measured value, and 0.65 to 1.1 for eight in ten. About a quarter of those were measured as diffusivities, which we multiplied by our own heat capacities. For 19 oxide and nitride films the median was 0.8 too, but that range was 0.5 to 1.6, and it predicted the changes between one laboratory's films no better than assuming none. In–Zn and In–Ga–Zn oxides read 0.45 to 0.75, and no oxide of Hf or Zr could be checked. Other temperatures are nearly unchecked, and the cold values can be much lower still, as Si₃N₄'s was at 100 K.", "at_300_k_w_per_m_k": 0.972, "along_x_y_and_z_at_300_k_w_per_m_k": [0.921, 1.01, 0.984], "by_temperature_w_per_m_k": {"100 K": 0.438, "150 K": 0.641, "200 K": 0.787, "250 K": 0.893, "300 K": 0.972, "400 K": 1.08, "500 K": 1.14, "600 K": 1.18}}, "dielectric_response": {"method": "Perturbation theory in r²SCAN+rVV10 by our DFT code, on a shifted 2×2×2 mesh, with the ions' part from the harmonic modes at Γ. One soft mode can dominate that part in a cell.", "known_error": "These weren't themselves checked against measurements. In 356 oxide cells both constants were a median 2% above those of a method in VASP, whose static constant erred by about 25% against measured oxides. That one was 1.6 to 1.8 times too high for five of nine films with much La or Zr, and only 0.4 to 0.6 of the four highest measured constants, those of Nb₂O₅, SrTa₂O₆, LaLuO₃ and a bismuth borate.", "electronic_dielectric_constant": 3.64, "static_dielectric_constant": 11.2, "mean_born_charges_e": {"Ca": 2.48, "N": -2.39, "O": -2.06, "Si": 3.13, "Y": 3.63}}, "run_times": ["r²SCAN+rVV10 relaxation, perturbation theory with a field and Allen–Feldman sums in our DFT code (97 atoms): 391 s on 16 vCPUs (AMD EPYC)."]}